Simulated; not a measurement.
{"formula": "SrAg2Sb2", "space_group": "I4/mmm", "property": "optical response and colour of a metal", "method": {"name": "r²SCAN+rVV10", "program": "dft", "known_error": "In our tests on 21 metals, its reflectance near 633 nm missed the measured one by 4 percentage points in the median, but by 19 to 28 in copper, TiN and AuAl₂, and in an earlier test by 38 in VN."}, "notes": ["The spectrum is that of independent particles, without local fields or spin–orbit coupling. The free electrons' damping isn't calculated, but taken as 0.1 eV. The transitions between bands are smeared by 0.1 eV, and their lifetimes, which would smooth peaks and dips, are left out.", "A reflectance is a flat surface's at normal incidence, and the colour is that of its mirror reflection in daylight. They and ε are means over polarisations. The film is free-standing and has that mean ε, and the sunlight is AM1.5G. The sphere is far smaller than the wavelength, and a value for a range is a mean over photon energy.", "r²SCAN+rVV10 puts the filled d bands of Ag too high, so any transitions from them begin too low, in a true metal by some tenths of an eV.", "The lowest plasmon is taken as the first energy at which ε₁ rises through zero with an ε₂ under 2, or under 5 if that zero is sharp. The strongest peak of energy loss can lie far higher. Over 8 eV ε₁ often grazes zero, so the plasmon can be many eV wide, and another zero could have counted. Its energy hasn't been tested against measurement."], "caution": "The crystal's structure or ground state is in some doubt; see the notes after the results.", "structure": {"cell": {"a": 4.592, "c": 12.363}, "sites": [["Sr", "2a", 0, 0, 0], ["Ag", "4d", 0, 0.5, 0.25], ["Sb", "4e", 0, 0, 0.3816]], "relaxed_in": "r²SCAN+rVV10", "starting_structure": "a calculated one from the Open Quantum Materials Database"}, "values": {"unscreened_plasma_energy_of_free_electrons_eV": 3.56, "least_unscreened_plasma_energy_over_polarisations_eV": 3.41, "polarisation_of_plasmon_and_onset": "along c", "lowest_plasmon_eV": 10.82, "interband_onset_eV": null, "reflectance_percent": {"450 nm": 47, "550 nm": 42, "633 nm": 40, "650 nm": 40}, "permittivity_at_633_nm": {"ε1": 0.93, "ε2": 10}, "interband_ε2": {"0.5 eV": 14, "0.75 eV": 15, "1 eV": 17, "1.25 eV": 17, "1.5 eV": 20, "2 eV": 9.7, "3 eV": 12, "5 eV": 6.4}, "colour_CIELAB": {"L*": 71, "a*": -1, "b*": -5, "C*": 5}, "sunlight_absorbed_by_an_opaque_piece_percent": 55, "daylight_through_a_10_nm_film_percent": 41, "width_of_hyperbolic_range_eV": 0.0, "absorption_of_a_small_sphere_in_water_um2_per_um3": {"400 to 700 nm": 11, "700 to 1350 nm": 7.7}, "mean_interband_ε2_from_800_to_2500_nm": 16}, "ground_state": {"method": "r²SCAN+rVV10", "program": "dft", "energy_above_hull_meV_per_atom": 66, "magnetic_order": "none"}, "notes_on_the_results": {"notes": ["The free electrons' plasma energy is 3.56 eV (3.4 across c and 3.9 along c). The plasmon is given for light polarised along c, where the crystal conducts best. That polarisation's ε₁ first rises through zero at 0.62 eV, but with an ε₂ of 36 that is too damped to count as a plasmon. The lowest zero that is sharp, or has little loss, is the plasmon at 10.82 eV.", "Up to 8 eV, the mean ε₂ of the transitions between bands has local peaks of 20 at 1.5 eV and 13 at 2.9 eV. For light polarised along c, the ε₂ of the transitions between bands is already over 1 at 0.3 eV, the lowest energy that is looked at, so no onset is given. A clear window, in which it stays under 1 just above the plasmon, is looked for only where the plasmon lies under 5 eV.", "At 633 nm, by axis, ε is 7.6 + 4.5i across c and −12 + 22i along c. Depending on the polarisation, it reflects 26% across c and 68% along c, a contrast of 41 points by the unrounded values.", "Between 0.5 and 5 eV, a small sphere of it in water absorbs with its most prominent peak at 0.94 eV, where its cross-section for each volume is 11 μm² per μm³ and ε is −2.1 + 6.5i for the polarisation that absorbs most. By 5 eV that cross-section has risen further, to 92. The sphere's plasmon needs ε₁ near −3.5 and a small ε₂.", "From 1.51 eV to 4.20 eV, ε₁ is negative for one polarisation and positive for another, and that is the widest of several such stretches. But to count as hyperbolic it has to be larger in size than ε₂ in both, and no such range is 0.05 eV wide. Within that stretch it comes nearest at 2.95 eV, where ε is 9.1 + 13i across c and −7.8 + 11i along c.", "The remaining notes are on the crystal's structure and ground state.", "Another structure of this formula, one built by analogy with a form of SrCu₂Sb₂, in space group P4/nmm, lies 33 meV per atom below the crystal."]}, "run_times": {"this_property": ["r²SCAN+rVV10 single point with independent-particle optics (5 atoms, 512 k-points, 82 bands, k·p interpolation between the k-points): 72 s on 4 vCPUs (Intel Xeon)."]}}